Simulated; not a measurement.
{"film": "amorphous InGaZnO₄", "defect": "an oxygen vacancy", "method": "Plane-wave PAW DFT in VASP 6.6.1, with the potentials In_d, Ga_d_GW, Zn, O and H, at 450 eV, in a periodic amorphous cell of about 72 metal atoms, made self-consistent at the one k-point (¼, ¼, ¼). Each run begins with a rough one in PBEsol, which in a charged cell gives a BRMIX warning, as it starts from neutral atoms. Every run is a single point at a structure that r²SCAN relaxed in our DFT code, in a cell that a learned potential had quenched. A defect's structure is a minimum from a search about one site. It needn't be the lowest there, nor its charge the stable one. The cell has one defect for about 100 O, and a uniform background cancels any charge. Its O are matched to the perfect film's by the least movement, which also names any vacant site, and a distance from the defect is from the nearest of that site and its H. r²SCAN and LAK are meta-GGAs, and HSE06 is a screened hybrid. A quadrupole coupling, as NMR sees it, is C_Q = eQV_zz/h, where V_zz is the largest principal value in size of the electric field gradient at the nucleus, with the atoms at rest and no spin. η is that tensor's asymmetry, from 0 to 1, and near 1 the sign of C_Q means little. Q is 2.85783 for ²H, −25.58 for ¹⁷O, 772 for ¹¹⁵In, 107 for ⁷¹Ga and 122 for ⁶⁷Zn, in mb (Pyykkö, Mol. Phys. 116, 1328, 2018), the last good to 8%. The cores are frozen, so their polarisation is left out. The atoms described are any H, any hydroxyl's O, the nearest metal to any H on metal and, where electrons are trapped, the nearby metal or pair of metals whose spheres gain most s electrons in r²SCAN. Beside an H, those must also match the metals that hold the electrons in our DFT code. If that leaves no O or no metal, the most changed one is added, which is that within 4 Å whose 1s level the defect moves most, up or down. In, Ga and Zn count as bonded to O within 2.65, 2.35 and 2.5 Å, and to H within 2.45, 2.2 and 2.25, and H to O within 1.3.", "film's_making": "The film is modelled by 8 cubic, periodic and stoichiometric cells of 168 atoms, with no surface and no hydrogen of their own. A learned potential cooled each from a melt, at 10 K/ps from 1,900 to 700 K, at no pressure. r²SCAN relaxed the cells to zero pressure, though a cube keeps a shear stress of about 1 GPa, and aged them: it put a vacancy (neutral, and +2) or a proton at each O, or a hydride beside each metal atom, relaxed, undid that and relaxed again, and kept any form that was over 0.04 eV lower with no O–O or metal–metal bond. A wider search can still find lower ones. A sputtered or ALD film isn't made so, and its structure may differ.", "known_errors": "Against PySCF's r²SCAN with all electrons in 11 small molecules, the gradients at In, Ga and Zn were on average 10 to 12% too small with the usual potentials, and 2 to 4% with semicore ones, which free the next s and p shells. With either they were about 4% too small at O, and 3% too large at H. In four cells of amorphous InGaZnO₄, semicore potentials raised In's by 10%, Ga's by 9% and Zn's by 4%. No value here is corrected for that. In five defects' cells with the usual potentials, a cutoff of 600 eV or four k-points moved an element's in r²SCAN by under 1% on average. No larger cell was tried, and no second code has repeated a film.", "lab_check": "Against seven measured couplings of Zn, Ga and O in crystalline oxides and hydroxides, r²SCAN's median miss was 20%, which misses our bar of 15%, LAK's 20% and HSE06's 18%. r²SCAN's were 20 to 26% too small at three Ga, 43% at the one Zn, and up to 17% too large at three O. With semicore potentials, which we tried afterwards, its median miss was 18%. We found none at In or H, or in a film.", "series": "Quadrupole couplings: oxygen vacancies in amorphous InGaZnO₄", "cell": {"name": "cell 5, site 102", "atoms_with_no_defect": "In24 Ga24 Zn24 O96", "side_Å": 12.84, "film's_density_g/cm³": 5.84}, "charge": "0", "metals_about_the_vacant_site_in_the_perfect_film": "In2GaZn", "atoms_within_4_Å_of_the_defect_or_described_below,_by_their_numbers_in_this_cell,_xyz_in_Å": "the vacant site: 0.00 0.00 0.00; In 2: -0.25 1.79 0.00; Zn 52: 1.54 0.10 -1.03; Ga 44: -0.39 -0.67 2.11; O 100: -1.94 -1.30 1.18; O 93: -0.88 1.12 2.24; In 15: -2.69 -0.22 -0.44; O 98: 1.03 -1.23 -2.34; O 136: 1.50 -0.44 2.42; O 128: -2.32 1.75 -0.26; O 91: 3.06 -0.32 0.21; Zn 68: -0.70 -2.21 -2.14; O 95: 0.35 -2.63 1.71; O 119: -0.23 2.54 -2.05; Ga 29: 2.73 0.77 1.67; O 81: -2.19 -0.99 -2.41; In 10: 2.45 -2.17 1.34; O 161: 2.53 2.45 1.05; O 72: 2.67 1.66 -2.08; O 108: 0.13 3.79 0.63; O 101: -0.53 -3.71 -0.97; Ga 31: 1.15 2.13 -3.12; O 141: 2.73 -2.87 -0.54", "about_this_form": ["In r²SCAN this form's highest filled level lies 0.3 to 0.7 eV under the conduction edge. "], "nuclei": [{"nucleus": "¹⁷O of atom 100", "is": "the most changed O within 4 Å", "neighbours_(and_how_many_O_each_metal_has)": "Ga at 1.91 Å (5 O), Zn at 2.01 Å (5 O), In at 2.08 Å (4 O)", "from_the_defect_Å": 2.61, "in_the_perfect_film": "Ga at 1.93 Å (6 O), Zn at 1.94 Å (5 O), In at 2.07 Å (5 O)", "moved_from_there_Å": 0.13, "in_the_perfect_film_in_r²SCAN": {"C_Q_MHz": 3.11, "η": 0.99}, "C_Q_MHz": {"r²SCAN": 4.59, "LAK": 4.3, "HSE06": 4.74}, "η": {"r²SCAN": 0.59, "LAK": 0.57, "HSE06": 0.63}}, {"nucleus": "¹¹⁵In of atom 2", "is": "a metal with a share of the trapped electrons", "neighbours": "O at 2.09, 2.13, 2.18 and 2.42 Å; nearest metal Zn at 2.67 Å", "from_the_defect_Å": 1.81, "in_the_perfect_film": "O at 2.05, 2.06, 2.11, 2.16 and 2.25 Å; nearest metal Ga at 3.07 Å", "moved_from_there_Å": 0.39, "s_electrons_gained_in_r²SCAN": 0.14, "in_the_perfect_film_in_r²SCAN": {"C_Q_MHz": -177, "η": 0.21}, "C_Q_MHz": {"r²SCAN": -250, "LAK": -267, "HSE06": -275}, "η": {"r²SCAN": 0.29, "LAK": 0.28, "HSE06": 0.27}}, {"nucleus": "⁶⁷Zn of atom 52", "is": "a metal with a share of the trapped electrons", "neighbours": "O at 1.94, 2.00 and 2.20 Å; nearest metal In at 2.67 Å", "from_the_defect_Å": 1.86, "in_the_perfect_film": "O at 1.92, 1.97, 1.98 and 2.12 Å; nearest metal Ga at 2.98 Å", "moved_from_there_Å": 0.23, "s_electrons_gained_in_r²SCAN": 0.07, "in_the_perfect_film_in_r²SCAN": {"C_Q_MHz": 22.3, "η": 0.62}, "C_Q_MHz": {"r²SCAN": 18.7, "LAK": 19.6, "HSE06": 19.7}, "η": {"r²SCAN": 0.86, "LAK": 0.77, "HSE06": 0.79}}], "other_atoms_within_4_Å": {"columns": "the atom (and its neighbours), its distance from the defect in Å, C_Q in MHz in the perfect film in r²SCAN, the same here in r²SCAN, LAK and HSE06, and η here in r²SCAN", "rows": ["Ga 44 (5 O, was 6 O) 2.25 -8.8 20.0 20.1 20.6 0.07", "O 93 (InGa2) 2.65 5.58 5.95 5.58 6.10 0.69", "In 15 (4 O, was 5 O) 2.74 189 259 254 274 0.90", "O 98 (GaZn2) 2.84 5.23 5.62 5.25 5.77 0.23", "O 136 (InGa2Zn) 2.89 2.06 -2.77 -2.65 -2.87 0.85", "O 128 (In2Zn) 2.91 4.87 5.32 4.84 5.56 0.62", "O 91 (InGaZn2) 3.08 -2.50 2.24 -2.09 2.25 0.92", "Zn 68 (4 O) 3.15 24.2 23.1 23.4 23.5 0.73", "O 95 (InGa3) 3.16 -2.92 -2.88 -2.76 -2.99 0.82", "O 119 (InGaZn) 3.27 4.93 4.21 3.83 4.44 0.62", "Ga 29 (4 O) 3.29 16.8 21.0 20.9 21.7 0.26", "O 81 (InZn3) 3.41 3.47 3.58 3.36 3.72 0.76", "In 10 (6 O) 3.54 -206 -231 -229 -245 0.47", "O 161 (Ga2Zn) 3.68 3.40 5.41 5.12 5.63 0.15", "O 72 (GaZn3) 3.77 4.48 4.86 4.61 5.01 0.61", "O 108 (In2Ga) 3.85 5.39 5.46 4.98 5.76 0.46", "O 101 (InGaZn) 3.87 5.50 5.48 5.05 5.71 0.64", "Ga 31 (4 O) 3.95 24.9 25.7 25.9 26.9 0.85", "O 141 (InGaZn) 4.00 4.14 4.28 3.98 4.48 0.76"]}, "run_times": ["r²SCAN ground state, with core levels and field gradients, in VASP, 2 runs (167 to 168 atoms): 502 to 753 s each on 16 vCPUs (AMD EPYC, Intel Xeon).", "LAK ground state, with core levels and field gradients, in VASP (167 atoms): 634 s on 16 vCPUs (Intel Xeon).", "HSE06 ground state, with core levels and field gradients, in VASP (167 atoms): 5,214 s on 16 vCPUs (Intel Xeon)."]}